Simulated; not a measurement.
{"subject": "Diffusion of one Cu adatom on Co(0001) with a quarter monolayer of I", "series": ["Adatoms on Co(0001) with a quarter monolayer of I, in which the adatom changes", "Cu adatoms on Co(0001), with a quarter monolayer of an adsorbate, in which the adsorbate changes"], "substrate": "The cell has Co₆₄I₄ and one adatom, in 10.06 × 10.06 Å at 60°, and is 24.0 Å high. It was cut from the hcp crystal (a = 2.516 Å in RPBE, and r²SCAN+rVV10's c/a of 1.626), with close-packed rows along x, and its lowest 32 atoms are held. The added element's arrangement is a chosen model, p(2×2) and begun in the hcp hollows, and wasn't compared with others, such as mixed, clustered or misfitted ones. In RPBE the slab's moments of over 0.3 μB are all parallel. The clean slab was relaxed in each semilocal method, also from one random shake, which found nothing lower by over 0.02 eV. No other reconstruction was tried, whatever the real face does.", "method": {"RPBE": "Plane-wave PAW in the DFT code, with a cutoff of 420 eV (the middle of a smooth one), 3 × 3 k-points centred on Γ, Gaussian smearing of 0.15 eV extrapolated to zero, and a dipole correction. Spin is collinear, with a free moment. Each site and saddle is converged to 0.03 eV/Å on DFT's own forces, and each saddle's DFT curvature along its path is negative or nearly zero, unless a doubt says otherwise. Forces had an SCF tolerance of 1e-6 eV an atom, which is looser than the default. Each energy had the default, and the program's search for lower electronic states. In a magnetic slab that search keeps the order of the slab's moments.", "r²SCAN+rVV10": "Converged in the same way at its own lattice constant (-2.1%), with a cutoff of 510 eV. Its points began at RPBE's, and it had no search of its own for other sites or paths.", "search": "The learned potential PET-OMat-S v1.0.0, corrected to this case's 28 RPBE points, proposed the structures. From 9 unlike places it found 3 sites and traced 4 paths between sites. Exchange with the surface's atoms isn't covered. Every energy here is DFT's, but which sites a saddle joins, and the stability of each point in other directions, rest on that corrected potential.", "left_out": "The energies have no zero-point or thermal part, and no spin–orbit coupling. The cell is neutral, and the surface has no defects but those named."}, "known_errors": ["No measurement on a strained, capped, alloyed or partly covered metal was compared. Against 87 measured barriers on flat faces, mostly of metals, r²SCAN+rVV10's median error is 26% (0.08 eV), more often too high than too low, which misses our mark of 20%. Between cases that share an adatom or a substrate and differ by over 0.1 eV, it has the right order in 169 of 186 pairs, with a mean error of 47% of the mean difference. The measurements have errors too, and those of different laboratories sometimes differ severalfold. On the 67 that all three have, the median errors are 25% in r²SCAN+rVV10, 26% in PBEsol and 19% in RPBE.", "Against 26 measured adsorption energies of metal atoms, nearly all on metals, r²SCAN+rVV10's median error is 26% (0.53 eV; always guessing the measured median gives 15%), and it binds too strongly in 21. That misses our mark of 10%.", "A harder search from other starts, begun on another potential, was made for 24 random cases of this sort. It changed none of 31 barriers by over 0.03 eV, and 2 more had a value in only one of the searches. Rearranged structures are only met by chance, and it met one over 0.1 eV below the usual search's lowest in 1 of those cases. In one its lowest site was 1.6 eV (20%) higher.", "In 15 random cases on flat metals, two more layers with a finer k-mesh and more vacuum changed barriers by a mean of 0.01 eV (2% of their mean size) and at most 0.03 eV, and adsorption energies by a mean of 0.04 eV (1% or less of their mean size) and at most 0.14 eV. In 1 case the larger cell gave no barrier. In one more the two cells' lowest sites were unlike structures, 2.8 eV apart.", "In 11 random cases on flat metals, a wider cell changed barriers by a mean of 0.01 eV (3% of their mean size) and at most 0.07 eV, and adsorption energies by a mean of 0.04 eV (1% of their mean size) and at most 0.11 eV. In one more the two cells' lowest sites were unlike structures, 1.1 eV apart."], "meanings": "An adsorption energy is from the clean slab and the free atom, and is negative where the atom binds. A barrier for hopping is the highest saddle on the lowest route that was found from the adatom's lowest site to a copy of it, less that site's energy. A structure counts as rearranged, and not as a site, if an atom of the slab has left its place, or if the adatom lies over 2 Å below where it would touch the slab from above (by covalent radii). The capping I isn't counted in that height, so a site may lie between the caps or under them. At a site the I may have moved to the next hollow, but not off the slab.", "energies_eV": {"barrier for hopping, in the easiest direction": {"RPBE": 0.362, "r²SCAN+rVV10": 0.466}, "adsorption energy": {"RPBE": -2.474, "r²SCAN+rVV10": -3.501}}, "rates_per_second": {"about": "At 25, 100, 250 and 400 °C, for crossing one copy of that saddle from the site that its barrier counts from, by transition-state theory with no tunnelling or recrossing. The prefactors haven't been checked against measurements, and an error of 0.1 eV in a barrier changes a rate 49-fold at 25 °C and 5.6-fold at 400 °C.", "hopping, in the easiest direction": {"prefactor": "6.2e12, 7.8e12, 1.1e13, 1.4e13 (assumed to be kT/h, so these rates may be tenfold off or more)", "RPBE": "4.7e6, 1.0e8, 3.5e9, 2.7e10", "r²SCAN+rVV10": "8.2e4, 4.0e6, 3.5e8, 4.6e9"}}, "routes_in_RPBE": {"barrier for hopping, in the easiest direction": "Routes of this height span the whole plane. On the corrected potential one of them has 5 moves, of 1.2, 0.4, 2.2, 0.4 and 1.2 Å, and advances by (-5.0, 0.0) Å."}, "sites_and_saddles_in_RPBE": {"lowest site": {"place": "an fcc hollow (above no atom of the second layer)", "nearest_neighbours_A": "3 Co at 2.54, 3 I at 2.77", "height_over_the_clean_slab's_outermost_atom_A": -0.21, "most_displaced_atom_of_the_slab": "I, by 0.20 Å", "adatom's_Bader_charge_e": 0.25, "adatom's_Hirshfeld_moment_muB_along_the_top_layer's": 0.01, "change_in_the_work_function_eV": -0.14, "atoms_around_the_adatom_A": "Cu 0.00 0.00 0.00; Co -1.26 0.73 -2.08; Co 0.00 -1.46 -2.08; Co 1.26 0.73 -2.08; I -2.38 1.38 0.34; I 2.38 1.38 0.34; I 0.00 -2.75 0.33; Co -2.52 -1.45 -2.10; Co 0.00 2.91 -2.10; Co 2.52 -1.45 -2.10"}, "saddle of the hop": {"energy_over_the_lowest_site_eV": 0.362, "place": "0.7 Å from an fcc hollow (above no atom of the second layer)", "nearest_neighbours_A": "1 Co at 2.42, 1 I at 2.58, 1 I at 2.77, 1 I at 2.79, 1 Co at 2.80, 1 Co at 2.81", "height_over_the_clean_slab's_outermost_atom_A": -0.13, "most_displaced_atom_of_the_slab": "I, by 0.64 Å", "adatom's_Bader_charge_e": 0.28, "adatom's_Hirshfeld_moment_muB_along_the_top_layer's": 0.03, "change_in_the_work_function_eV": -0.06, "adatom's_rough_share_of_the_motion_along_the_path": 0.45, "atoms_around_the_adatom_A": "Cu 0.00 0.00 0.00; Co 0.01 -0.84 -2.26; I 0.02 2.55 0.40; I -2.04 -1.84 0.30; I 2.06 -1.85 0.30; Co -1.23 1.37 -2.11; Co 1.25 1.37 -2.10; Co -2.50 -0.78 -2.11; Co 2.52 -0.78 -2.11; Co -1.26 -2.98 -2.12; Co 1.28 -2.98 -2.12; Co 0.01 3.58 -2.10"}, "other site 1": {"energy_over_the_lowest_site_eV": 0.028, "place": "0.2 Å from an hcp hollow (above an atom of the second layer)", "nearest_neighbours_A": "2 Co at 2.48, 1 I at 2.58, 1 I at 2.59, 1 Co at 2.68", "height_over_the_clean_slab's_outermost_atom_A": -0.22, "most_displaced_atom_of_the_slab": "I, by 0.22 Å", "adatom's_Bader_charge_e": 0.22, "adatom's_Hirshfeld_moment_muB_along_the_top_layer's": 0.01, "change_in_the_work_function_eV": -0.13, "atoms_around_the_adatom_A": "Cu 0.00 0.00 0.00; Co -1.07 -0.86 -2.07; Co 0.22 1.36 -2.07; I -0.99 -2.35 0.43; I 1.54 2.04 0.43; Co 1.47 -0.84 -2.08; Co -2.28 1.32 -2.01; Co 0.22 -3.03 -2.02; Co 2.73 1.33 -2.02; Co 0.21 -0.12 -4.02; I -3.58 2.07 0.24"}}, "clean_surface": {"work_function_eV": {"RPBE": 4.38, "r²SCAN+rVV10": 4.54}, "largest_Hirshfeld_moment_of_an_atom_muB": {"RPBE": 1.83, "r²SCAN+rVV10": 1.89}}, "free_atom": {"moment_muB": {"RPBE": 1.0, "r²SCAN+rVV10": 1.0}}, "run_times": ["r²SCAN+rVV10 relaxation of a bulk metal in the DFT code (2 atoms): 14 s on 8 vCPUs (AMD EPYC).", "r²SCAN+rVV10 relaxation of a clean slab (68 atoms): 447 s on 16 vCPUs (AMD EPYC).", "RPBE relaxation of a bulk metal in the DFT code (2 atoms): 13 s on 8 vCPUs (AMD EPYC).", "RPBE relaxation of a clean slab, 2 runs (68 atoms): 43 to 467 s each on 16 vCPUs (AMD EPYC, Intel Xeon).", "search for sites and paths on the learned potential PET-OMat-S v1.0.0 (69 atoms): 180 s on 8 vCPUs (AMD EPYC).", "RPBE single points that steer the search in the DFT code, 7 runs (69 atoms): 83 to 696 s each on 16 vCPUs (AMD EPYC, Intel Xeon).", "search for sites and paths on the learned potential PET-OMat-S v1.0.0, corrected to the DFT points so far, 5 runs (69 atoms): 102 to 1,063 s each on 8 vCPUs (AMD EPYC).", "RPBE points that settle a minimum, and its search for lower states, in the DFT code, 2 runs (69 atoms): 193 to 368 s each on 16 vCPUs (AMD EPYC).", "RPBE points that settle a saddle, and its search for lower states, in the DFT code, 2 runs (69 atoms): 406 to 503 s each on 16 vCPUs (AMD EPYC 9755, Intel Xeon).", "RPBE single point of a clean slab, with the search for lower states, in the DFT code (68 atoms): 254 s on 16 vCPUs (Intel Xeon).", "RPBE states of a free atom in the DFT code (1 atoms): 11 s on 8 vCPUs (AMD EPYC).", "r²SCAN+rVV10 single point of a clean slab, with the search for lower states, in the DFT code (68 atoms): 851 s on 16 vCPUs (AMD EPYC 9755).", "r²SCAN+rVV10 states of a free atom in the DFT code (1 atoms): 30 s on 8 vCPUs (AMD EPYC).", "r²SCAN+rVV10 points that settle a minimum, and its search for lower states, in the DFT code, 2 runs (69 atoms): 436 to 551 s each on 16 vCPUs (AMD EPYC, Intel Xeon 6975P-C).", "r²SCAN+rVV10 points that settle a saddle, and its search for lower states, in the DFT code (69 atoms): 666 s on 16 vCPUs (Intel Xeon).", "search for sites and paths on the learned potential PET-OMat-S v1.0.0, corrected to the DFT points so far, 2 runs (69 atoms): 618 to 729 s each on 16 vCPUs (AMD EPYC)."]}